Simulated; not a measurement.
{"formula": "C5H5BrClN", "space_group": "Pca2_1", "property": "spin–orbit splittings at the band edges", "method": {"name": "r²SCAN with spin–orbit coupling", "program": "dft", "known_error": "In our tests on 11 semiconductors with no atom heavier than tellurium, r²SCAN's split-off energies were typically 5% under the measured ones (in Carrier and Wei, arXiv:cond-mat/0403409), while its gaps are usually too narrow, and its spin splittings have had only one test against measurement (Sakano et al., arXiv:1205.3005)."}, "notes": ["The bands, and so the gap, were made self-consistent with spin–orbit coupling, with no atom moved.", "The remaining notes are on the crystal's structure and ground state.", "In a crystal of molecules, the gap in r²SCAN+rVV10 was typically 35 to 45% narrower than by G₀W₀ in our tests."], "values": {"r²SCAN_gap_without_the_coupling_eV": 3.14, "r²SCAN_gap_with_the_coupling_eV": 3.14, "valence_top_at": "Γ", "conduction_bottom_at": "Γ", "valence_spin_splitting_meV": 0, "valence_spin_splitting_coefficient_α_eV_Å": "under 0.05", "conduction_spin_splitting_meV": 0, "conduction_spin_splitting_coefficient_α_eV_Å": "under 0.05"}, "structure": {"cell": {"a": 14.057, "b": 4.343, "c": 10.404}, "sites": [["C", "4a", 0.0663, 0.147, 0], ["C", "4a", 0.1298, 0.9341, 0.0474], ["C", "4a", 0.1308, 0.1052, 0.7931], ["C", "4a", 0.1959, 0.8071, 0.9633], ["C", "4a", 0.1977, 0.8952, 0.835], ["H", "4a", 0.0134, 0.2625, 0.058], ["H", "4a", 0.012, 0.3753, 0.8439], ["H", "4a", 0.126, 0.8705, 0.1479], ["H", "4a", 0.2475, 0.6387, 0.9959], ["H", "4a", 0.2501, 0.7998, 0.7704], ["N", "4a", 0.0674, 0.2238, 0.8752], ["Br", "4a", 0.1233, 0.2335, 0.6207], ["Cl", "4a", 0.0996, 0.3763, 0.3242]], "relaxed_in": "r²SCAN+rVV10", "starting_structure": "a measured one from the Crystallography Open Database"}, "ground_state": {"method": "r²SCAN+rVV10", "program": "dft", "energy_above_hull_meV_per_atom": 249, "magnetic_order": "none"}, "notes_on_the_results": {"notes": ["Without the coupling, neither edge is a threefold level that lies clear of the other bands, so no split-off energy is given.", "Spins at the valence edge: the band's two branches lie within 1 meV of each other. Near Γ they have no splitting that is linear in k, or one with a coefficient under 0.05 eV Å. The fit gives about 0.008, which is too small to be resolved here.", "Spins at the conduction edge: the band's two branches lie within 1 meV of each other. Near Γ they have no splitting that is linear in k, or one with a coefficient under 0.05 eV Å.", "The remaining notes are on the crystal's structure and ground state.", "Its volume ends 5% smaller than in the measured structure from which it began. The calculation leaves out thermal and zero-point expansion.", "Another structure of this formula, a measured one (COD 1516648) in space group P2_1/m, made of separate Br and C₅H₅NCl groups, lies 20 meV per atom below the crystal."]}, "run_times": {"this_property": ["r²SCAN single point (52 atoms, 16 k-points): 17 s on 4 vCPUs (AMD EPYC).", "r²SCAN single point (52 atoms, 72 k-points): 17 s on 16 vCPUs (AMD EPYC).", "r²SCAN single point with band energies, 2 runs (52 atoms, 16 k-points): 8 s (bands at 4 k-points) and 22 s (bands at 45 k-points) on 16 vCPUs (AMD EPYC).", "r²SCAN+SOC single point with band energies (52 atoms, 16 k-points, with a search for the band edges over many further k-points): 2.1 min on 16 vCPUs (AMD EPYC).", "Together these used 47 vCPU-minutes."]}}